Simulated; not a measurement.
{"conductor": "Cu (fcc)", "grain_boundary": "asymmetric 52.2° boundary (3 -4 0)/(2 -11 10) (Σ75)", "guest": "F", "series": ["One F atom in each repeat of the asymmetric 52.2° boundary (3 -4 0)/(2 -11 10) (Σ75) of Cu (fcc)"], "method_of_the_energies": "Plane-wave PAW DFT in our DFT code, at 0 K, without vibrations or spin–orbit coupling. The periodic cell has 251 atoms, and two boundaries about 15 Å apart, which an inversion makes alike. r²SCAN relaxed its atoms (to 0.015 eV/Å, on a coarser mesh, and without the program's test for saddles) and its third vector. The energies are single points on a mesh of 20 k-points in the whole zone, in a single layer along the normal, with a Gaussian smearing of 0.15 eV extrapolated to none, and with the search for lower electronic states on. Those in PBEsol and RPBE are on r²SCAN's structures, scaled evenly to each method's own bulk volume. The plane waves fade out smoothly around 570 eV in r²SCAN, 510 eV in PBEsol and 510 eV in RPBE. The segregation energy is the cost of moving the guest to the boundary from the perfect crystal, so a negative one favours the boundary. In the perfect crystal the guest has the lowest of 3 forms that r²SCAN relaxed, in holes that a learned potential proposed or in an atom's place. That cell is fixed, and has 144 sites and 78 k-points. Any of the host's atoms that are gained or lost count at the bulk's energy. The clean boundary has the same cutoffs and k-points.", "method_of_the_resistance": "Landauer transmission at zero bias between two semi-infinite perfect crystals, from plane-wave PAW DFT in our DFT code, in r²SCAN, PBEsol and LAK (the meta-GGA of Lebeda, Aschebrock and Kümmel), all on one structure. The junction's potential comes from a slab of 379 atoms, with about 15 Å or more of each crystal, k-points that span 38 Å or more, a Gaussian smearing of 0.1 eV and no search for lower electronic states. Each crystal's potential comes from a bulk run of its own. The plane waves fade out smoothly around 570 eV in r²SCAN, 510 eV in PBEsol and 570 eV in LAK. The conductance per area, G, is averaged over the electrons' energies at 300 K, with the atoms at rest, and is summed over 62 inequivalent k-points in r²SCAN, on a fixed mesh of 12×10. With G₁ and G₂ the perfect crystals' ballistic conductances, the specific resistance is 1/G − (1/G₁ + 1/G₂)/2, a formula that takes the arriving electrons' directions to be randomised. 1 fΩ m² is 10⁻¹⁵ Ω m². The junction is one boundary of the periodic cell, cut midway to the next on each side, and not relaxed again. The program's second, refined self-consistent run was left out.", "structure_found_by": "The clean boundary is the lowest that r²SCAN relaxed after a search on learned potentials. The learned potential PET-MAD relaxed one F atom in each of 176 of the boundary's holes, which gave 62 unlike sites that lie within 4 Å of its plane and beside a disturbed atom. This series takes that potential's three lowest, and others spread evenly over its ranks. This one was number 33 from the lowest, and r²SCAN relaxed it, with no annealing. The guests repeat with the cell.", "tests": "For three lone O and C atoms at such boundaries in Ru and Cu, finer meshes at the boundary changed the segregation energy by at most 0.025 eV (2.5%). A finer sum over k-points, with 15 Å of each crystal in place of 11, changed the added resistance by at most 3% of itself. Thicker grains weren't tested with a guest. Without one, grains about 1.7 times as thick changed the resistance by 7% in MoSi2, by 4% in Cu and by under 2% in seven other conductors. On 15 ordered grain boundaries in 11 conductors, 25 Å of each crystal in the slab changed the resistance by at most 0.5%. As a second code, SIESTA with TBtrans repeated 21 of our smaller general boundaries and faults in PBEsol, on the same structures and by the same formula. Of those, 9 had guests, and all were drawn at random. Our DFT code's whole resistance differed from SIESTA's by a median 0.9%, and by at most 19%.", "lab_check": "We found no usable measurement of what a known amount of an impurity adds to a boundary's resistance. On elemental metals' clean boundaries this method missed its lab check, as in earlier studies, since real polycrystals resisted up to several times as much. These energies haven't been compared with measurements.", "geometry": {"chosen": "At random, from the boundaries with unlike planes on the two sides that fit a small periodic cell, are turned by over 15° and lie over 10° from a symmetric one, leaving out those near Σ3 to Σ11. It stands for a general boundary, but isn't a draw from a real film's.", "lower grain": {"plane": "(3 -4 0)", "along_x": "[4 3 1]"}, "upper grain": {"plane": "(2 -11 10)", "along_x": "[5 0 -1]"}, "disorientation_deg": 52.2, "that_smallest_equivalent_rotation's_axis_from_the_boundary's_normal_deg": 90, "sigma": 75, "largest_strain_of_either_grain_in_the_plane_percent": 0.0, "r²SCAN_lattice_constants_A": [3.576, 3.576, 3.576]}, "doubts": ["Some of these results are doubtful; see the notes after them."], "guests_per_nm2": 1.04, "segregation_energy_eV": {"r²SCAN": -0.65, "PBEsol": -0.56, "RPBE": -0.52}, "resistance": {"r²SCAN": {"specific_resistance_fOhm_m2": 0.284, "conductance_per_fOhm_m2": 0.8768, "perfect_crystal's_ballistic_conductance_per_fOhm_m2": 1.17, "percent_of_channels_reflected": 24.9, "percent_that_must_reflect_for_want_of_a_channel_at_the_same_wavevector_of_this_cell": 3.0, "change_in_the_resistance_on_every_other_k_point_percent": 0.6}, "PBEsol": {"specific_resistance_fOhm_m2": 0.28, "conductance_per_fOhm_m2": 0.8805, "perfect_crystal's_ballistic_conductance_per_fOhm_m2": 1.17, "percent_of_channels_reflected": 24.7, "percent_that_must_reflect_for_want_of_a_channel_at_the_same_wavevector_of_this_cell": 3.0, "change_in_the_resistance_on_every_other_k_point_percent": 0.6}, "LAK": {"specific_resistance_fOhm_m2": 0.292, "conductance_per_fOhm_m2": 0.8703, "perfect_crystal's_ballistic_conductance_per_fOhm_m2": 1.17, "percent_of_channels_reflected": 25.4, "percent_that_must_reflect_for_want_of_a_channel_at_the_same_wavevector_of_this_cell": 3.0, "change_in_the_resistance_on_every_other_k_point_percent": 0.4}}, "its_range_across_methods_as_percent_of_their_mean": 4.0, "resistivity_that_one_such_boundary_across_a_line_every_10_nm_would_add_uOhm_cm": {"r²SCAN": 2.84, "PBEsol": 2.8, "LAK": 2.92}, "the_clean_boundary": {"r²SCAN_energy_J_m2": 0.93, "specific_resistance_fOhm_m2": {"r²SCAN": 0.196, "PBEsol": 0.195, "LAK": 0.202}}, "added_resistance": {"fOhm_m2": {"r²SCAN": 0.089, "PBEsol": 0.085, "LAK": 0.09}, "as_percent_of_the_clean": {"r²SCAN": 45.2, "PBEsol": 43.6, "LAK": 44.5}, "agreement": "Every method has the resistance rise.", "fOhm_m2_on_every_other_k_point": {"r²SCAN": 0.087, "PBEsol": 0.084, "LAK": 0.089}}, "the_boundary": {"about": "In r²SCAN, against the perfect crystal with as many atoms. An atom is disturbed if its dozen or so nearest neighbours lie, as a root mean square, over 0.25 Å from their places on either side. Those counts, the distances and the holes are of the host's atoms alone. A guest's neighbours reach to 1.25 times its shortest bond to another element, allowing for the atoms' sizes.", "guests": [{"height_over_the_boundary's_plane_A": -1.2, "neighbours_A": [["Cu", 2.0], ["Cu", 2.01], ["Cu", 2.13], ["Cu", 2.42]], "Voronoi_volume_A3": 11.6, "Bader_charge_e": -0.76}], "the_guest_in_the_bulk": {"sort": "in an atom's place", "neighbours_A": [["Cu", 2.24], ["Cu", 2.27], ["Cu", 2.28], ["Cu", 2.55], ["Cu", 2.57], ["Cu", 2.58], ["Cu", 2.6], ["Cu", 2.61], ["Cu", 2.62]], "Voronoi_volume_A3": 11.7, "Bader_charge_e": -0.76}, "farthest_that_a_host_atom_moved_A": 2.11, "with_the_guests": {"repeat's_area_A2": 95.9, "excess_volume_A3_per_A2": 0.35, "disturbed_atoms_per_nm2": 38.6, "thickness_of_their_layer_A": 6.5, "change_in_pairs_within_3.05_A_per_nm2": {"Cu–Cu": -19.8}, "shortest_distances_A": {"Cu–Cu": {"here": 2.28, "in_the_bulk": 2.53}}, "roomiest_hole's_distance_to_its_atoms_A": {"here": 2.18, "in_the_bulk": 1.79}}, "clean": {"repeat's_area_A2": 95.9, "excess_volume_A3_per_A2": 0.21, "disturbed_atoms_per_nm2": 38.6, "thickness_of_their_layer_A": 5.9, "change_in_pairs_within_3.05_A_per_nm2": {"Cu–Cu": -10.4}, "shortest_distances_A": {"Cu–Cu": {"here": 2.29, "in_the_bulk": 2.53}}, "roomiest_hole's_distance_to_its_atoms_A": {"here": 2.0, "in_the_bulk": 1.79}}}, "structure": {"repeat_in_the_plane_A": [[9.1162, 0.0, 0.0], [2.1037, 10.5187, 0.0]], "lower_crystal": {"fills_the_heights_below_A": -0.179, "vectors_A": [[0.7012, 3.5062, 0.0], [-8.415, 3.5062, 0.0], [-2.4544, 0.4909, 0.3576]], "atoms_A": [["Cu", 9.817, 3.506, 0.0]]}, "atoms_between_A": [["Cu", 9.801, 3.499, -0.007], ["Cu", 0.0, 0.0, 0.0], ["Cu", 1.419, 7.02, 0.007], ["Cu", 8.093, 7.526, 0.328], ["Cu", 6.669, 0.481, 0.376], ["Cu", 7.35, 3.971, 0.377], ["Cu", 4.89, 4.475, 0.688], ["Cu", 5.631, 8.025, 0.694], ["Cu", 4.194, 0.966, 0.722], ["Cu", 3.165, 8.508, 1.054], ["Cu", 2.466, 4.982, 1.058], ["Cu", 1.737, 1.449, 1.099], ["Cu", 9.845, 8.986, 1.427], ["Cu", 9.127, 5.468, 1.444], ["Cu", 8.404, 1.944, 1.467], ["Cu", 6.686, 5.988, 1.74], ["Cu", 7.391, 9.473, 1.788], ["Cu", 5.944, 2.398, 1.811], ["Cu", 4.246, 6.498, 2.117], ["Cu", 4.899, 9.957, 2.125], ["Cu", 3.482, 2.891, 2.199], ["Cu", 1.05, 3.416, 2.456], ["Cu", 1.797, 6.976, 2.496], ["Cu", 2.453, 10.436, 2.55], ["Cu", 8.468, 7.481, 2.833], ["Cu", 7.685, 3.906, 2.862], ["Cu", 7.013, 0.366, 2.91], ["Cu", 5.258, 4.406, 3.068], ["Cu", 6.013, 7.994, 3.204], ["Cu", 4.512, 0.827, 3.232], ["Cu", 2.886, 4.948, 3.519], ["Cu", 3.533, 8.455, 3.575], ["Cu", 2.073, 1.314, 3.692], ["Cu", 9.55, 5.462, 3.917], ["Cu", 8.724, 1.763, 3.981], ["Cu", 10.188, 8.924, 4.006], ["Cu", 7.057, 5.966, 4.132], ["Cu", 6.227, 2.207, 4.312], ["Cu", 7.768, 9.378, 4.385], ["Cu", 4.683, 6.492, 4.623], ["Cu", 5.217, 9.814, 4.671], ["Cu", 3.852, 2.731, 4.768], ["Cu", 1.584, 3.405, 4.838], ["Cu", 2.266, 6.933, 4.973], ["F", 8.72, 3.548, 5.148], ["Cu", 2.744, 10.316, 5.209], ["Cu", 5.675, 4.326, 5.323], ["Cu", 8.794, 7.293, 5.333], ["Cu", 7.356, 0.347, 5.657], ["Cu", 4.719, 0.638, 5.743], ["Cu", 6.446, 7.883, 5.868], ["Cu", 3.374, 4.86, 5.943], ["Cu", 4.016, 8.399, 6.219], ["Cu", 7.392, 2.821, 6.459], ["Cu", 7.378, 5.501, 6.466], ["Cu", 10.431, 8.595, 6.522], ["Cu", 2.358, 0.931, 6.538], ["Cu", 1.204, 5.666, 6.662], ["Cu", 1.955, 3.26, 7.113], ["Cu", 5.046, 6.234, 7.125], ["Cu", 8.126, 9.345, 7.145], ["Cu", 5.39, 3.782, 7.534], ["Cu", 5.904, 1.324, 7.561], ["Cu", 8.634, 7.003, 7.763], ["Cu", 9.28, 1.742, 7.77], ["Cu", 2.82, 9.88, 7.819], ["Cu", 8.899, 4.235, 7.951], ["Cu", 2.891, 7.214, 7.989], ["Cu", 6.061, 10.287, 8.168], ["Cu", 3.721, 2.232, 8.379], ["Cu", 3.304, 4.799, 8.379], ["Cu", 6.429, 7.826, 8.43], ["Cu", 7.633, 0.259, 8.82], ["Cu", 6.847, 5.345, 8.824], ["Cu", 7.219, 2.8, 8.956], ["Cu", 10.097, 8.395, 9.018], ["Cu", 1.199, 5.823, 9.222], ["Cu", 1.957, 0.833, 9.312], ["Cu", 4.383, 8.805, 9.381], ["Cu", 1.561, 3.302, 9.445], ["Cu", 4.729, 6.339, 9.638], ["Cu", 7.89, 9.346, 9.79], ["Cu", 5.076, 3.816, 9.914], ["Cu", 5.445, 1.3, 9.931], ["Cu", 8.251, 6.885, 10.162], ["Cu", 8.958, 1.822, 10.381], ["Cu", 8.583, 4.357, 10.383], ["Cu", 2.352, 9.878, 10.415], ["Cu", 2.653, 7.355, 10.561], ["Cu", 2.972, 4.859, 10.812], ["Cu", 5.781, 10.348, 10.837], ["Cu", 3.335, 2.341, 10.892], ["Cu", 6.143, 7.879, 10.989], ["Cu", 6.483, 5.379, 11.266], ["Cu", 7.213, 0.347, 11.375], ["Cu", 6.843, 2.854, 11.404], ["Cu", 9.671, 8.406, 11.497], ["Cu", 10.005, 5.9, 11.712], ["Cu", 1.225, 3.377, 11.885], ["Cu", 1.603, 0.88, 11.893], ["Cu", 4.057, 8.895, 11.964], ["Cu", 4.395, 6.399, 12.146], ["Cu", 4.733, 3.888, 12.358], ["Cu", 5.086, 1.374, 12.401], ["Cu", 7.551, 9.413, 12.403], ["Cu", 7.9, 6.923, 12.62], ["Cu", 8.241, 4.411, 12.823], ["Cu", 8.6, 1.896, 12.901], ["Cu", 11.071, 9.928, 12.94], ["Cu", 2.304, 7.435, 13.069], ["Cu", 2.637, 4.925, 13.275], ["Cu", 2.987, 2.414, 13.392], ["Cu", 5.45, 10.434, 13.418], ["Cu", 5.806, 7.943, 13.519], ["Cu", 6.143, 5.438, 13.734], ["Cu", 6.492, 2.923, 13.879], ["Cu", 6.852, 0.429, 13.921], ["Cu", 9.31, 8.463, 14.002], ["Cu", 9.658, 5.957, 14.18], ["Cu", 0.881, 3.444, 14.36], ["Cu", 1.24, 0.944, 14.423], ["Cu", 3.707, 8.973, 14.486], ["Cu", 4.051, 6.468, 14.632], ["Cu", 4.389, 3.955, 14.828], ["Cu", 4.744, 1.455, 14.917], ["Cu", 7.206, 9.484, 14.955], ["Cu", 7.559, 6.984, 15.095]], "upper_crystal": {"fills_the_heights_above_A": 15.19, "vectors_A": [[9.1162, 0.0, 0.0], [2.1037, 10.5187, 0.0], [0.3506, -2.5011, 0.1192]], "atoms_A": [["Cu", 7.553, 6.978, 15.13]]}}, "notes_on_the_results": {"doubts": ["The host has changed its form, which the added resistance includes. With the guests taken out again, r²SCAN relaxes it to 0.29 eV a repeat above the clean form, where it has 0.233 fΩ m² against the clean form's 0.196."]}, "run_times": ["relaxations of the guest in the boundary's holes, on the learned potential PET-MAD (251 atoms): 1,306 s on 32 vCPUs (AMD EPYC).", "r²SCAN relaxation of the boundary with its guest, in our DFT code (251 atoms): 19 s on one H100.", "r²SCAN single points of the grains' perfect crystals, in our DFT code, 2 runs (1 atoms): 9 to 13 s each on one H200.", "r²SCAN relaxation of the clean boundary, in our DFT code (249 atoms): 10 s on one H200.", "relaxations of the guest in the perfect crystal's holes, on the learned potential PET-MAD (145 atoms): 173 s on 32 vCPUs (AMD EPYC).", "r²SCAN relaxation of the guest in the perfect crystal, in our DFT code, 3 runs (144 to 145 atoms): 14 to 16 s each on one H200.", "r²SCAN single point of the perfect supercell, in our DFT code, 2 runs (144 atoms): 8 to 85 s each on one H200.", "r²SCAN single point of the guest in the perfect crystal, in our DFT code (144 atoms): 121 s on one H200.", "PBEsol relaxation of the bulk, in our DFT code (1 atoms): 6 s on 16 vCPUs (AMD EPYC).", "PBEsol single point of the guest in the perfect crystal, in our DFT code (144 atoms): 52 s on one H200.", "PBEsol single point of the perfect supercell, in our DFT code (144 atoms): 35 s on one H200.", "RPBE relaxation of the bulk, in our DFT code (1 atoms): 6 s on 16 vCPUs (AMD EPYC).", "RPBE single point of the guest in the perfect crystal, in our DFT code (144 atoms): 65 s on one H200.", "RPBE single point of the perfect supercell, in our DFT code (144 atoms): 41 s on one H200.", "r²SCAN single point of the bicrystal with its guests, in our DFT code (251 atoms): 3,709 s on 32 vCPUs (AMD EPYC 9755).", "PBEsol single point of the bicrystal with its guests, in our DFT code (251 atoms): 642 s on 32 vCPUs (AMD EPYC).", "PBEsol single points of the grains' perfect crystals, in our DFT code (1 atoms): 14 s on one H200.", "RPBE single point of the bicrystal with its guests, in our DFT code, in which at least one calculation stopped for want of memory: 1,063 s on 32 vCPUs (Intel Xeon).", "RPBE single point of the bicrystal with its guests, in our DFT code (251 atoms): 49 s on one H100.", "RPBE single points of the grains' perfect crystals, in our DFT code (1 atoms): 12 s on one H200.", "r²SCAN single point of the bicrystal, in our DFT code (249 atoms): 96 s on one H200.", "PBEsol single point of the bicrystal, in our DFT code (249 atoms): 43 s on one H200.", "RPBE single point of the bicrystal, in our DFT code (249 atoms): 45 s on one H200.", "r²SCAN transmission in our DFT code, 2 runs (378 to 379 atoms): 283 to 303 s each on one H100.", "PBEsol transmission in our DFT code (379 atoms): 270 s on one H100.", "LAK transmission in our DFT code (379 atoms): 290 s on one H100.", "r²SCAN transmission in our DFT code (378 atoms): 254 s on one H200.", "PBEsol transmission in our DFT code (378 atoms): 226 s on one H200.", "LAK transmission in our DFT code (378 atoms): 264 s on one H200.", "r²SCAN relaxation of the boundary with its guests taken out again, in our DFT code (249 atoms): 798 s on 16 vCPUs (Intel Xeon 6975P-C)."]}